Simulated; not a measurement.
{"formula": "C4H5F2NO2", "space_group": "P2_1/c", "property": "refractive index and optical absorption", "method": {"name": "r²SCAN+rVV10 by independent particles, moved to HSE06's gap, without excitons, local fields, phonons or spin–orbit coupling", "program": "dft", "known_error": "In our tests on three crystals of molecules or rare-gas atoms the refractive index was 6 to 9% too high, partly because their relaxed cells are denser than the measured ones."}, "notes": ["The onsets rest on HSE06's gap, which is too narrow in such crystals, and leave out excitons, which lower a real edge and so take back much of that error, or reverse it. In our two tests, that gap lay 0.3 and 0.4 eV above the measured edge of absorption.", "The remaining notes are on the crystal's structure and ground state.", "In a crystal of molecules, the gap in r²SCAN+rVV10 was typically 35 to 45% narrower than by G₀W₀ in our tests."], "structure": {"cell": {"a": 9.076, "b": 5.117, "c": 10.502, "beta": 94.87}, "sites": [["C", "4e", 0.1296, 0.1715, 0.1457], ["C", "4e", 0.2329, -0.0179, 0.5117], ["C", "4e", 0.2765, 0.5128, 0.2492], ["C", "4e", 0.3443, 0.5546, 0.1248], ["H", "4e", 0.0765, 0.2159, 0.9584], ["H", "4e", 0.1677, 0.6973, 0.9997], ["H", "4e", 0.19, 0.6582, 0.2588], ["H", "4e", 0.29, 0.0157, 0.4262], ["H", "4e", 0.3608, 0.5202, 0.3292], ["O", "4e", 0.0521, 0.5226, 0.6581], ["O", "4e", 0.2137, 0.2444, 0.7495], ["N", "4e", 0.1387, 0.2039, 0.5342], ["F", "4e", 0.4026, 0.6998, 0.6214], ["F", "4e", 0.4595, 0.1177, 0.6178]], "relaxed_in": "r²SCAN+rVV10", "starting_structure": "a measured one from the Crystallography Open Database"}, "values": {"refractive_index_at_long_wavelengths": 1.56, "electronic_permittivity": 2.45, "refractive_index_at_589_nm": 1.58, "refractive_index_at_589_nm_by_polarisation": {"at 11° from a": 1.54, "at 16° from c": 1.58, "along b": 1.62}, "birefringence_at_long_wavelengths": 0.078, "birefringence_at_589_nm": 0.082, "abbe_number": 68, "onset_of_direct_absorption_at_1_per_μm_eV": 7.36, "onset_above_band_gap_eV": 0.16, "onset_of_direct_absorption_at_10_per_μm_eV": 7.47, "direct_absorption_at_589_nm_per_μm": 0, "efficiency_of_an_ideal_solar_cell_0.5_μm_thick_by_direct_absorption_percent": 0.0}, "ground_state": {"method": "r²SCAN+rVV10", "program": "dft", "energy_above_hull_meV_per_atom": 249, "magnetic_order": "none"}, "notes_on_the_results": {"notes": ["Every transition is moved up by 1.14 eV, which makes the least direct gap 7.21 eV, as in HSE06. That is also its band gap.", "The transition across r²SCAN+rVV10's least direct gap, at Γ, is forbidden or nearly so: its Kane energy 2|p|²/m is under 0.01 eV. The first transition at that point whose mean Kane energy is 1 eV or more lies 0.25 eV higher.", "Some polarisation reaches 1 per μm at 7.26 eV, and at 7.63 eV all of them do, a spread of 0.38 eV. The first polarisation lies at 19° from c and the last at 27° from a, 86° apart.", "Up to 14 eV, the mean ε₂, smoothed by 0.1 eV, has peaks of 2.8 at 7.7 eV and 0.85 at 9.3 eV.", "The remaining notes are on the crystal's structure and ground state.", "Its volume ends 9% smaller than in the measured structure from which it began. The calculation leaves out thermal and zero-point expansion."]}, "run_times": {"this_property": ["HSE06 single point with band energies (56 atoms, 12 k-points, bands at 4 k-points): 17 s on 16 vCPUs (AMD EPYC).", "r²SCAN+rVV10 single point with independent-particle optics (56 atoms, 36 k-points, 18-point k-mesh for the optics, 236 bands, k·p interpolation between the k-points): 23 s on 16 vCPUs (AMD EPYC).", "r²SCAN+rVV10 single point with independent-particle optics (56 atoms, 36 k-points, 1 k-point for the optics, 93 empty bands): 16 s on 16 vCPUs (AMD EPYC).", "Together these used 15 vCPU-minutes."]}}